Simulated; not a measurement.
{"material": "amorphous B₃₆Si₃₃Al₃₁ oxynitride with 36% N", "family": "silicate glasses and oxynitrides", "design": {"base": "B", "second": "Si", "second_percent": 33, "third": "Al", "third_percent": 31, "fourth": null, "fourth_percent": 0, "nitrogen": 36}, "nominal_atomic_percent": {"Al": 12.86, "B": 14.93, "N": 21.07, "O": 37.46, "Si": 13.69}, "method": "One cell of this glass, which learned potentials quenched from the melt and DFT then relaxed. One cell's values scatter about the glass's. Springs kept the hot anions from pairing. So fast a quench leaves more disorder than a real glass has, and the composition may really crystallise or unmix. VASP then calculated the cells in r²SCAN+rVV10 at one k-point, without spin. A cell counts as relaxed if no force is over 0.15 eV/Å. A learned potential proposes how the ions follow a strain or a field, and directions in which it slides are pinned. That can leave one cell's modulus a fifth too high. The moduli are Voigt's averages, an upper bound. Neighbours are counted within 1.32 times the cation's usual distance to its three nearest anions, and their means are over the cations. The mean bond length averages each kind of bond's median. The formation energy is from the elements' crystals and molecules, whose runs had their own cutoff and k-meshes, with no correction. The electrons' responses are plain r²SCAN's. The spectrum is of independent electrons on a finer mesh, with the empty bands raised by HSE06's shift. Tauc's line is fitted where α is 30,000 to 200,000 per cm, and no gap is given where it ends well below the cells' lowest transitions. The index is at 633 nm, from ε∞ in a finite field, with that spectrum's dispersion.", "check_against_measurements": {"summary": "Against measurements on dense films and bulk glasses of oxides and oxynitrides, this method's mean error, and its root-mean-square error in a change, were: density 1% low and 5% (45 cases); Young's modulus 18% low and 21% (29 cases); index 1% high and 3% (34 cases); dielectric constant κ 3% low and 37% (76 cases); Tauc gap 13% low and 23% (31 cases, and 1 with no value). Over amorphous materials of all sorts, they were 1% high and 2% for 50 bond lengths, and 1% high and 13% for 53 coordination numbers. No formation energy or thermal conductivity was compared.", "properties": {"density": {"bar": "met", "least_change_taken_as_resolved": "12%"}, "Young's modulus": {"bar": "missed, with an error in a change of 21% (23% among films), against a bar of 11% and 64% for predicting no change", "least_change_taken_as_resolved": "26%"}, "refractive index": {"bar": "missed, with an error in a change of 4.1% among films, against a bar of 3.5% and 19% for predicting no change", "least_change_taken_as_resolved": "7%"}, "dielectric constant κ": {"bar": "missed, with an error in a change of 37% (45% among films), against a bar of 15% and 90% for predicting no change", "least_change_taken_as_resolved": "57%"}, "Tauc gap": {"bar": "missed, with an error in a change of 23%, against a bar of 9% and 39% for predicting no change", "least_change_taken_as_resolved": "26%"}, "mean bond length": {"bar": "missed, with an error in a change of 2.7% among films, against a bar of 2% and 22% for predicting no change", "least_change_taken_as_resolved": "4%"}, "mean coordination number": {"bar": "missed, with an error in a change of 13% (15% among films), against a bar of 10% and 69% for predicting no change", "least_change_taken_as_resolved": "17%"}}}, "atoms_in_the_cell": {"Al": 13, "B": 16, "N": 21, "O": 38, "Si": 13}, "density_g_per_cm3": 2.517, "youngs_modulus_gpa": 106.314, "mean_coordination": 3.738, "mean_bond_length_angstrom": 1.647, "formation_energy_ev_per_atom": -2.139, "bulk_modulus_gpa": 77.236, "shear_modulus_gpa": 41.837, "failures": [], "structure_from_the_learned_potential": {"cubic_cell_side_angstrom": 10.586, "positions_angstrom": {"Al": [[9.131, 2.321, 3.812], [9.62, 3.96, 5.922], [4.624, 6.855, 2.879], [7.458, 7.794, 4.347], [4.807, 3.583, 4.003], [4.333, 3.188, 0.72], [1.889, 10.585, 5.393], [4.065, 0.102, 10.035], [6.689, 10.044, 6.712], [9.695, 6.433, 3.345], [9.43, 1.886, 0.612], [5.064, 6.315, 5.511], [6.689, 4.625, 7.507]], "B": [[3.153, 0.352, 3.066], [7.887, 0.156, 4.878], [1.498, 9.211, 7.793], [0.176, 7.4, 7.628], [0.517, 5.79, 5.347], [7.495, 2.302, 6.263], [2.483, 6.599, 1.363], [5.341, 5.962, 0.134], [7.029, 4.172, 4.731], [3.089, 9.005, 1.494], [1.111, 3.365, 4.974], [4.465, 0.79, 5.265], [1.01, 5.254, 7.217], [2.649, 2.641, 2.932], [7.717, 0.442, 2.353], [4.425, 4.553, 8.849]], "N": [[3.221, 7.679, 1.962], [6.87, 8.666, 8.003], [8.684, 0.444, 3.595], [4.844, 4.691, 10.24], [5.618, 6.118, 1.571], [4.976, 1.526, 0.347], [2.301, 9.438, 0.287], [1.999, 3.534, 3.864], [1.004, 4.399, 6.004], [3.39, 0.214, 4.448], [0.941, 2.484, 8.712], [5.666, 9.723, 10.484], [7.704, 0.9, 6.066], [4.929, 10.464, 6.354], [1.291, 7.985, 8.445], [8.053, 3.204, 5.136], [6.478, 4.121, 3.424], [3.995, 5.418, 4.256], [9.73, 3.546, 10.379], [7.938, 0.907, 1.02], [0.687, 6.514, 6.631]], "O": [[9.358, 3.708, 7.602], [9.354, 8.24, 3.675], [9.733, 5.486, 4.887], [1.216, 6.221, 4.149], [9.48, 2.935, 2.201], [10.195, 5.543, 1.94], [6.422, 0.036, 2.491], [10.516, 2.628, 4.878], [1.796, 1.418, 6.382], [4.365, 7.598, 6.442], [4.226, 9.117, 8.584], [3.652, 10.046, 2.175], [5.711, 7.408, 4.165], [7.886, 6.414, 3.164], [6.882, 2.888, 7.299], [0.795, 10.318, 8.146], [9.499, 7.776, 7.88], [0.812, 5.01, 8.549], [2.926, 1.121, 8.919], [5.495, 7.037, 9.847], [7.812, 7.212, 5.924], [4.897, 2.086, 4.996], [7.833, 4.748, 1.149], [2.602, 3.011, 0.359], [7.33, 9.498, 4.983], [7.669, 5.902, 8.149], [10.537, 8.698, 0.152], [5.041, 5.122, 7.774], [3.394, 3.694, 8.508], [2.409, 9.375, 6.716], [1.811, 6.693, 0.179], [0.433, 9.878, 2.41], [2.29, 1.371, 2.625], [2.467, 5.401, 2.015], [3.925, 3.112, 2.525], [0.193, 0.857, 0.333], [6.434, 4.996, 5.692], [0.313, 10.038, 4.955]], "Si": [[1.513, 1.167, 7.918], [2.433, 5.214, 3.632], [1.341, 8.085, 10.119], [5.732, 8.544, 9.307], [9.394, 4.362, 1.219], [4.095, 9.083, 6.921], [0.656, 10.024, 0.81], [10.032, 9.734, 3.662], [6.217, 0.46, 0.805], [7.932, 7.358, 7.514], [2.468, 2.752, 9.415], [6.897, 5.352, 2.315], [10.379, 3.724, 8.847]]}}, "structure_relaxed_by_dft": {"cubic_cell_side_angstrom": 10.571, "positions_angstrom": {"Al": [[9.113, 2.313, 3.801], [9.611, 3.945, 5.898], [4.609, 6.857, 2.889], [7.443, 7.772, 4.359], [4.797, 3.582, 3.992], [4.323, 3.174, 0.708], [1.899, 0.003, 5.378], [4.075, 0.084, 9.975], [6.686, 10.027, 6.711], [9.684, 6.427, 3.347], [9.418, 1.894, 0.602], [5.045, 6.297, 5.527], [6.669, 4.62, 7.496]], "B": [[3.174, 0.344, 3.057], [7.896, 0.146, 4.886], [1.489, 9.205, 7.774], [0.183, 7.38, 7.619], [0.525, 5.781, 5.341], [7.489, 2.293, 6.272], [2.467, 6.577, 1.362], [5.323, 5.952, 0.138], [7.024, 4.165, 4.725], [3.091, 8.986, 1.486], [1.132, 3.327, 4.987], [4.473, 0.786, 5.252], [1.024, 5.262, 7.199], [2.649, 2.637, 2.916], [7.707, 0.437, 2.355], [4.408, 4.557, 8.836]], "N": [[3.2, 7.66, 1.965], [6.86, 8.651, 7.998], [8.681, 0.435, 3.592], [4.829, 4.684, 10.227], [5.604, 6.124, 1.571], [4.978, 1.524, 0.301], [2.299, 9.422, 0.275], [2.004, 3.515, 3.861], [1.018, 4.383, 5.997], [3.406, 0.193, 4.438], [0.926, 2.487, 8.691], [5.671, 9.695, 10.495], [7.718, 0.889, 6.08], [4.929, 10.458, 6.358], [1.301, 7.978, 8.43], [8.038, 3.188, 5.128], [6.473, 4.122, 3.42], [3.984, 5.412, 4.252], [9.718, 3.556, 10.36], [7.93, 0.911, 1.023], [0.705, 6.524, 6.606]], "O": [[9.338, 3.708, 7.577], [9.354, 8.225, 3.678], [9.717, 5.463, 4.879], [1.204, 6.214, 4.126], [9.462, 2.943, 2.197], [10.18, 5.552, 1.933], [6.4, 0.048, 2.495], [10.497, 2.618, 4.866], [1.795, 1.436, 6.351], [4.358, 7.585, 6.463], [4.225, 9.148, 8.589], [3.666, 10.023, 2.161], [5.699, 7.391, 4.179], [7.872, 6.412, 3.166], [6.861, 2.88, 7.304], [0.771, 10.31, 8.106], [9.491, 7.745, 7.897], [0.793, 5.027, 8.535], [2.904, 1.118, 8.899], [5.452, 7.03, 9.828], [7.822, 7.193, 5.931], [4.902, 2.087, 4.972], [7.817, 4.747, 1.143], [2.586, 3.01, 0.359], [7.322, 9.476, 4.986], [7.643, 5.89, 8.166], [10.509, 8.686, 0.156], [5.016, 5.127, 7.752], [3.375, 3.695, 8.493], [2.411, 9.374, 6.703], [1.791, 6.673, 0.177], [0.45, 9.868, 2.41], [2.307, 1.362, 2.617], [2.459, 5.375, 2.01], [3.928, 3.115, 2.507], [0.196, 0.863, 0.333], [6.417, 4.986, 5.69], [0.321, 10.02, 4.959]], "Si": [[1.497, 1.176, 7.889], [2.424, 5.195, 3.629], [1.33, 8.068, 10.101], [5.731, 8.532, 9.309], [9.382, 4.368, 1.213], [4.09, 9.08, 6.918], [0.663, 10.013, 0.807], [10.03, 9.719, 3.659], [6.205, 0.467, 0.802], [7.924, 7.342, 7.523], [2.446, 2.747, 9.398], [6.883, 5.351, 2.311], [10.357, 3.734, 8.825]]}}, "run_times": ["melt and quench on the learned potential PET-MAD-S 1.6 (with VASP's single points, to correct its pressure), 6 runs (99 to 101 atoms): 4,936 to 6,762 s each on 4 vCPUs (AMD EPYC, Intel Xeon).", "r²SCAN+rVV10 relaxation in VASP, 6 runs (99 to 101 atoms): 196 to 390 s each on 16 vCPUs (AMD EPYC, Intel Xeon).", "r²SCAN response to a field in VASP, 4 runs (99 to 101 atoms): 880 to 1,344 s each on 16 vCPUs (AMD EPYC).", "r²SCAN+rVV10 force constants in VASP, 4 runs (99 to 101 atoms): 413 to 624 s each on 16 vCPUs (AMD EPYC).", "r²SCAN+rVV10 elastic constants in VASP, 6 runs (99 to 101 atoms): 662 to 1,055 s each on 16 vCPUs (AMD EPYC, Intel Xeon).", "HSE06 levels in VASP, 4 runs (99 to 101 atoms): 85 to 147 s each on 16 vCPUs (AMD EPYC, Intel Xeon).", "r²SCAN optical spectrum in VASP, 4 runs (99 to 101 atoms): 324 to 653 s each on 16 vCPUs (AMD EPYC, Intel Xeon)."]}